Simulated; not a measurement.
{"formula": "BaHo2ZnO5", "space_group": "Pnma", "property": "relaxed structure and ground state", "method": {"name": "revPBE+D3", "program": "our DFT code", "in_general": "The crystal is relaxed with density functional theory in our DFT code, a plane-wave PAW code, using revPBE+D3, with spin. That is revPBE, a GGA functional, with the D3(BJ) correction for dispersion forces. DFT starts from a learned potential's guess (PET-MAD or PET-OMat) where that lies near the starting structure, and from the starting structure too where the guess goes far. A few collinear magnetic orders are tried wherever a moment survives, and the relaxation keeps the starting symmetry unless such an order lowers it. All this is at 0 K, for perfectly ordered crystals, without zero-point energy, spin–orbit coupling or a Hubbard U.", "caveats": ["Holding 4f in the core can leave false steps in formation energy against La and Lu, which keep it in the valence. We haven't measured them in revPBE+D3. A frozen 4f shell overstates the lanthanides' contraction. In our r²SCAN tests against measured cells, insulators' volumes were typically 2% too large with Pr or Nd and 1 to 2% too small with Dy to Tm, against 0.5% too large with Y, La or Lu.", "Our PAW files hold the 4f electrons of Ho in the core, as those of a trivalent ion, so its 4f moments and levels are left out unless a method treats that shell by name."]}, "notes": ["Ho is calculated as trivalent, with its 4f electrons held in the core, so their moment and levels are left out. Its PAW file is pslibrary's, regenerated by Quantum ESPRESSO 7.5's atomic code with an added f projector that was set by agreement with VASP.", "Holding 4f in the core can leave false steps in formation energy against La and Lu, which keep it in the valence. We haven't measured them in revPBE+D3. A frozen 4f shell overstates the lanthanides' contraction. In our r²SCAN tests against measured cells, insulators' volumes were typically 2% too large with Pr or Nd and 1 to 2% too small with Dy to Tm, against 0.5% too large with Y, La or Lu."], "structure": {"cell": {"a": 12.292, "b": 5.695, "c": 7.047}, "sites": [["Ba", "4c", 0.1002, 0.25, 0.0786], ["Ho", "4c", 0.2077, 0.25, 0.6207], ["Ho", "4c", 0.4256, 0.25, 0.9007], ["Zn", "4c", 0.349, 0.25, 0.3084], ["O", "4c", 0.4002, 0.25, 0.576], ["O", "8d", 0.0652, 0.5013, 0.6651], ["O", "8d", 0.2241, 0.0002, 0.3599]], "relaxed_in": "revPBE+D3", "starting_structure": "a measured one from the Crystallography Open Database", "before_relaxation": {"space_group": "Pnma", "cell": {"a": 12.348, "b": 5.714, "c": 7.074}, "sites": [["Ba", "4c", 0.0997, 0.25, 0.0765], ["Ho", "4c", 0.208, 0.25, 0.6201], ["Ho", "4c", 0.4256, 0.25, 0.8995], ["Zn", "4c", 0.3504, 0.25, 0.3099], ["O", "4c", 0.4029, 0.25, 0.577], ["O", "8d", 0.0719, 0.503, 0.6618], ["O", "8d", 0.2218, 0.004, 0.3447]]}}, "values": {"volume_Å3_per_atom": 13.7, "density_g_per_cm3": 8.25, "formation_energy_eV_per_atom": -2.908, "band_gap_eV": 3.17, "least_direct_gap_eV": 3.17, "magnetic_order_without_4f_moments": "none"}, "measured": ["Measured at an unlisted temperature: a = 12.348 Å, b = 5.714 Å and c = 7.074 Å (Nakamura et al., Journal of the Ceramic Society of Japan 126, 292, 2018; COD 1549363). The relaxed volume is 1.2% smaller. In the measured cell, the relaxed fractional coordinates put every atom within 0.12 Å of its measured place."], "notes_on_the_results": {"notes": ["Relaxed BaHo₂ZnO₅: space group Pnma, 36 atoms in the primitive cell, 13.70 Å³ per atom, 8.25 g/cm³", "Neighbours: Ba has 11 O at 2.69 to 3.27 Å and 1 Zn at 3.19 Å. Ho1 and Ho2 have 7 O at 2.28 to 2.39 Å and 1 Zn at 2.80 to 3.02 Å. Zn has 5 O (1 at 1.99, 2 at 2.03 and 2 at 2.12 Å) and 2 Ho at 2.80 and 3.02 Å [ZnO₅ square pyramid]. O1 has 1 Zn at 1.99 Å, 2 Ho at 2.31 and 2.39 Å and 3 Ba (1 at 2.69 and 2 at 2.85 Å). O2 and O3 have 1 Zn at 2.03 to 2.12 Å, 3 Ho at 2.28 to 2.36 Å and 2 Ba at 2.88 to 3.27 Å. The shortest Ho–Ho distance is 3.33 Å, Ba–Ho 3.49 Å and Ba–Ba 3.92 Å.", "Formation energy: −2.908 eV per atom, from bcc Ba (space group Im-3m), hcp Ho (space group P6_3/mmc), hcp Zn (space group P6_3/mmc) and O₂ molecules.", "Magnetism: no moments survive from a start with parallel spins. Ho's 4f moment is left out, since its 4f electrons are held in the core.", "Band gap (revPBE+D3): 3.17 eV, direct, at Γ."]}, "run_times": {"this_calculation": ["The learned potential PET-OMat, first guess at the structure, which DFT may not use (36 atoms): 9 s on 4 vCPUs (AMD EPYC).", "Our DFT code, revPBE+D3 single point, 2 runs (36 atoms): 32 s (80 k-points) and 69 s (24 k-points, spin-polarised) on 4 vCPUs (AMD EPYC).", "Our DFT code, revPBE+D3 relaxation (36 atoms, 24 k-points, 6 steps): 2.1 min on 16 vCPUs (Intel Xeon).", "Our DFT code, revPBE+D3 single point with band energies (36 atoms, 24 k-points, bands at 58 k-points): 18 s on 16 vCPUs (AMD EPYC).", "Our DFT code, revPBE+D3 single point with band energies, 3 runs (36 atoms, 24 k-points): from 22 s (bands at 6 k-points) to 33 s (bands at 15 k-points) on 4 vCPUs (AMD EPYC), summing to 83 s.", "s-dftd3, D3 dispersion energies at several volumes (36 atoms): 1 s on 4 vCPUs (AMD EPYC).", "Together these used 52 vCPU-minutes."]}}